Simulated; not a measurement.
{"formula": "KMoO(P2O7)", "space_group": "P2_1/c", "property": "altermagnetism and spin splitting", "method": {"name": "r²SCAN+U (U = 2.7 eV on Mo)", "program": "dft", "known_error": "Its classing of a given order agreed with a second analysis for all 137 antiferromagnets in our tests, so it is as sure as the calculated order and structure."}, "notes": ["The remaining notes are on the crystal's structure and ground state.", "The gap in r²SCAN+U may be too narrow, but a U on Mo or W can also open a gap in a crystal that is really a metal.", "r²SCAN+U can choose the wrong magnetic order, or give one to a crystal that really has none.", "A U can give moments to a compound with one d electron that really has none, as it does the metal SrVO₃, and VO₂, whose ions really pair."], "structure": {"cell": {"a": 5.087, "b": 11.756, "c": 12.546, "beta": 112.85}, "sites": [["K", "4e", 0.1743, 0.1325, 0.449], ["Mo", "4e", 0.4064, 0.1191, 0.1669], ["P", "4e", 0.1118, 0.0638, 0.865], ["P", "4e", 0.1168, 0.6936, 0.8516], ["O", "4e", 0.0418, 0.2116, 0.1147], ["O", "4e", 0.0693, 0.1749, 0.7854], ["O", "4e", 0.1451, 0.5868, 0.9179], ["O", "4e", 0.1864, 0.5289, 0.6457], ["O", "4e", 0.2417, 0.5283, 0.3155], ["O", "4e", 0.2989, 0.1052, 0.9833], ["O", "4e", 0.407, 0.7369, 0.8571], ["O", "4e", 0.4904, 0.133, 0.3094]], "relaxed_in": "r²SCAN+U (U = 2.7 eV on Mo)", "starting_structure": "a measured one from the Crystallography Open Database"}, "values": {"is_altermagnet": false, "largest_spin_moment_within_a_sphere_μB": 0.43, "best_other_order_less_best_altermagnet_meV_per_magnetic_atom": -1.0}, "ground_state": {"method": "r²SCAN+U", "program": "dft", "energy_above_hull_meV_per_atom": 0, "magnetic_order": "antiferromagnetic"}, "notes_on_the_results": {"notes": ["In the calculated order, spins are opposed in all of the Mo–Mo pairs at 5.09 Å and in all at 5.39 Å. The real crystal's pattern can be another.", "It isn't an altermagnet, since a translation takes one spin's atoms to the other's, which makes the two spins' bands the same at every k-point. Of the orders that were searched, the best altermagnet lies 1 meV per Mo higher. That compares the best order of each sort on the structure and k-points of the search's rougher runs, and so leaves out what each gains by relaxing."]}}